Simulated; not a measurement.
{"formula": "Cs2TaI4Br2", "space_group": "C2/m", "property": "relaxed structure and formation energy", "method": {"name": "r²SCAN+rVV10", "program": "our DFT code"}, "notes": ["A learned potential took the relaxation's first steps, and DFT finished it. No distortion of lower symmetry was looked for, except any that an order of spins or orbitals brings, so the crystal may be unstable against one.", "The values with spin–orbit coupling rest on a further run, with no atom moved and the spins started along c. All the others leave it out. In our tests on six compounds, our DFT code and VASP differed by 0.01 eV per atom on average in the coupling's effect on the formation energy.", "The hull is built from a list of measured and predicted phases of these elements, in the same method. Most of those were relaxed by a learned potential and then loosely by DFT, which in a few left the potential's cell as it was.", "In our tests the cohesive energies of 22 transition metals missed by 0.4 eV per atom on average, and a compound carries its elements' errors in proportion.", "A label such as I1 counts that element's sites, in the structure's order.", "The formation energy is relative to bcc Cs, bcc Ta, solid I₂ and solid Br₂.", "Our list of phases has no other structure of this formula, so none was compared.", "Its gap is called direct or indirect in the zone of the magnetic cell, which is twice as large as the crystal's primitive cell and folds its bands.", "Without a U, the gap in r²SCAN+rVV10 of a compound with moments on an open d shell can be several times too narrow.", "The magnetic orders were compared without spin–orbit coupling, which is strong on Ta, and can change which is lowest.", "r²SCAN+rVV10 can choose the wrong magnetic order, or give one to a crystal that really has none."], "structure": {"cell": {"a": 10.467, "b": 11.713, "c": 7.821, "beta": 131.76}, "sites": [["Cs", "4g", 0, 0.2649, 0], ["Ta", "2c", 0, 0, 0.5], ["I", "4h", 0, 0.2415, 0.5], ["I", "4i", 0.2198, 0, 0.9832], ["Br", "4i", 0.2558, 0, 0.5315]], "relaxed_in": "r²SCAN+rVV10", "before_relaxation": {"source": "a calculated one, made by putting other elements into a structure from the Materials Project or the Crystallography Open Database and relaxing it with the learned potential PET-OMat", "space_group": "C2/m", "cell": {"a": 11.091, "b": 12.065, "c": 8.168, "beta": 132.68}, "sites": [["Cs", "4g", 0, 0.2531, 0], ["Ta", "2c", 0, 0, 0.5], ["I", "4h", 0, 0.2354, 0.5], ["I", "4i", 0.2314, 0, 0.9727], ["Br", "4i", 0.2327, 0, 0.5079]]}}, "values": {"formation_energy_eV_per_atom": -1.282, "energy_above_hull_meV_per_atom": 0, "cohesive_energy_eV_per_atom": 3.36, "band_gap_eV": 0.54, "gap_is_direct": true, "least_direct_gap_eV": 0.54, "density_g_per_cm3": 5.17, "volume_Å3_per_atom": 39.74, "magnetic_order": "antiferromagnetic", "kind_of_order_is_decided_in_this_method": true, "net_moment_μB_per_formula_unit": 0.0, "formation_energy_with_spin_orbit_eV_per_atom": -1.272, "band_gap_with_spin_orbit_eV": 0.51, "dimensions_of_bonding": 3, "is_polar": false, "nearest_neighbours_Å": {"Ta–Br": 2.52, "Ta–I": 2.83, "Cs–Br": 3.88}, "neighbours": {"Cs": "4 Br (2 at 3.88 and 2 at 4.39 Å) and 8 I (4 at 3.92, 2 at 3.93 and 2 at 3.96 Å) [CsBr₄I₈ cuboctahedron]", "Ta": "2 Br at 2.52 Å (180° apart) and 4 I at 2.83 Å [TaBr₂I₄ octahedron]", "I1": "1 Ta at 2.83 Å and 4 Cs (2 at 3.92 and 2 at 3.93 Å)", "I2": "1 Ta at 2.83 Å and 4 Cs (2 at 3.92 and 2 at 3.96 Å)", "Br": "1 Ta at 2.52 Å and 4 Cs (2 at 3.88 and 2 at 4.39 Å)"}, "lowest_mixture_of_other_formulas": [{"formula": "Cs2TaI6", "space_group": "I4/mmm", "share_of_atoms": 0.667, "formation_energy_eV_per_atom": -1.13, "structure_is_by_analogy": true}, {"formula": "Cs2TaBr6", "space_group": "Fm-3m", "share_of_atoms": 0.333, "formation_energy_eV_per_atom": -1.569, "structure_is_by_analogy": true}], "energy_above_that_mixture_meV_per_atom": -6}, "notes_on_the_results": {"notes": ["Spin–orbit coupling changes the gap by at most a third, and on average narrows the direct gaps by under a third of the least one, so the bands are taken not to be inverted by it."], "on_the_method": {"known_error": "On compounds with a large volume per atom in our tests, it missed measured formation enthalpies by 0.06 eV per atom and volumes by 1.7% on average. Its competing phases and elements may have used any of our builds. Put on one zero, their energies agreed within 0.13 meV per atom in nine of ten, but about one magnetic run in fifty ended in another state."}}, "run_times": {"relaxation_and_ground_state": ["Our DFT code, r²SCAN+rVV10 single point, 2 runs (9 atoms): 15 s (60 k-points, light settings) and 24 s (3×3×3 k-mesh, spin-polarised) on 4 vCPUs (Intel Xeon).", "Our DFT code, r²SCAN+rVV10 single point, 8 runs (spin-polarised): from 10 s (9 atoms, 60 k-points, light settings) to 27 s (18 atoms, 32 k-points, light settings) on 16 vCPUs, summing to 2.5 min.", "Our DFT code, r²SCAN+rVV10 relaxation, 4 runs (spin-polarised): from 26 s (9 atoms, 5×5×5 k-mesh, 2 steps) to 62 s (18 atoms, 64 k-points, 4 steps) on 16 vCPUs (Intel Xeon), summing to 2.8 min.", "Our DFT code, r²SCAN+rVV10 single point with band energies, 4 runs (18 atoms, spin-polarised): from 17 s (24 k-points, bands at 8 k-points) to 1.8 min (64 k-points, bands at 28 k-points) on 16 vCPUs, summing to 4.0 min.", "Our DFT code, r²SCAN+rVV10+SOC single point with band energies, 2 runs (18 atoms, 24 k-points): 70 s (bands at 8 k-points) and 83 s (with a search for the band edges over many further k-points) on 16 vCPUs (Intel Xeon).", "Together these used 3.2 vCPU-hours."]}}